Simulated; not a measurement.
{"formula": "LaH(CN2)", "space_group": "P2_1/m", "property": "spin–orbit splittings at the band edges", "method": {"name": "r²SCAN with spin–orbit coupling", "program": "dft", "known_error": "In our tests on 11 semiconductors with no atom heavier than tellurium, r²SCAN's split-off energies were typically 5% under the measured ones (in Carrier and Wei, arXiv:cond-mat/0403409), while its gaps are usually too narrow, and its spin splittings have had only one test against measurement (Sakano et al., arXiv:1205.3005)."}, "notes": ["The bands, and so the gap, were made self-consistent with spin–orbit coupling, with no atom moved.", "The crystal has an inversion, which with time reversal keeps every level twofold, so no band's spins are split.", "Coordinates of k are in the reciprocal axes of the conventional cell.", "The remaining notes are on the crystal's structure and ground state.", "The gap in r²SCAN is typically 20 to 30% too narrow, by our tests."], "values": {"r²SCAN_gap_without_the_coupling_eV": 3.44, "r²SCAN_gap_with_the_coupling_eV": 3.44, "valence_top_at": "near k = (0.33, 0, −0.56)", "conduction_bottom_at": "near k = (0.5, 0.17, 0)", "valence_spin_splitting_meV": 0, "valence_spin_splitting_coefficient_α_eV_Å": 0, "conduction_spin_splitting_meV": 0, "conduction_spin_splitting_coefficient_α_eV_Å": 0}, "structure": {"cell": {"a": 5.429, "b": 3.861, "c": 6.459, "beta": 104.34}, "sites": [["La", "2e", 0.1809, 0.25, 0.3007], ["C", "2e", 0.3356, 0.25, 0.8054], ["N", "2e", 0.1614, 0.25, 0.8951], ["N", "2e", 0.5034, 0.25, 0.7077], ["H", "2e", 0.8692, 0.25, 0.4935]], "relaxed_in": "r²SCAN", "starting_structure": "a guess, made by putting other elements into another crystal's structure, and relaxing or resizing it with learned potentials"}, "ground_state": {"method": "r²SCAN", "program": "dft", "energy_above_hull_meV_per_atom": 0, "magnetic_order": "none"}, "notes_on_the_results": {"notes": ["Without the coupling, neither edge is a threefold level that lies clear of the other bands, so no split-off energy is given."]}, "run_times": {"this_property": ["r²SCAN+SOC single point with band energies (10 atoms, 72 k-points, with a search for the band edges over many further k-points): 7 s on 16 vCPUs (AMD EPYC)."]}}